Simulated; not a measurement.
{"formula": "Ba2SrWO6", "space_group": "R-3", "property": "surface energy and band edges", "of": {"face": "(0 1 -1 2)", "terminations": ["O, with 2 Ba at 0.25 Å beneath it as cut", "2 O, with SrW at 0.26 Å beneath it as cut"]}, "method": {"name": "r²SCAN on a slab, with HSE06 for the band edges that are marked so", "program": "dft", "known_error": "In our tests on ten faces, ionisation energies were on average 0.4 eV off in HSE06 and 0.8 in r²SCAN, and up to 1.1 and 1.7 too low (MgO), and seven faces' affinities 0.3 and 0.4 eV off on average, and up to 0.9 and 1.2; the surface energy is untested."}, "notes": ["The band edges are the crystal's own, and leave out the face's states in the gap, which either side may hold.", "The cut breaks 16.3 Ba–O (2.70 to 3.12 Å), 2.7 Sr–O (2.43 Å) and 2.7 W–O (1.93 Å) bonds per nm², for the two new faces together.", "The slab's two sides differ, so its energy and stress are their means, and any pair of numbers is in the order of the terminations.", "The slab is bare and stoichiometric. A learned potential (PET-OMat) chose its cut and starting positions, from which r²SCAN relaxed it, with its middle held. A reconstruction may have been missed.", "The values leave out spin–orbit coupling.", "The remaining notes are on the crystal's structure and ground state.", "In a wide-gap oxide of Ti, V, Nb, Ta, Mo or W, the gap in r²SCAN is typically 0 to 15% below the measured edge of absorption, by our tests."], "values": {"mean_surface_energy_J_per_m2": 0.88, "ionisation_energy_eV": [4.4, 5.57], "electron_affinity_eV": [0.95, 2.11], "ionisation_energy_hse06_eV": [5.07, 6.27], "electron_affinity_hse06_eV": [0.61, 1.81], "filled_surface_states_above_valence_top_eV": 0.54, "mean_tensile_surface_stress_averaged_over_directions_N_per_m": 1.1, "outer_atoms_move_out_from_slab_middle_A": [{"O": -0.03}, {"O": {"least": -0.51, "greatest": 0.36}}]}, "structure": {"cell": {"a": 6.125, "c": 14.634}, "sites": [["Ba", "6c", 0, 0, 0.2525], ["Sr", "3a", 0, 0, 0], ["W", "3b", 0, 0, 0.5], ["O", "18f", 0.0444, 0.4612, 0.2426]], "relaxed_in": "r²SCAN", "starting_structure": "a calculated one from the Materials Project", "slab": {"atoms": 50, "thickness_A": 21.5, "surface_cell": {"a": 6.02, "b": 6.12, "gamma": 90.0}}}, "ground_state": {"method": "r²SCAN", "program": "dft", "energy_above_hull_meV_per_atom": 0, "magnetic_order": "none"}, "run_times": {"this_property": ["The learned potential PET-OMat, first guess at the structure, which DFT may not use (10 atoms): 10 s on 4 vCPUs (AMD EPYC).", "The learned potential PET-OMat, screening and relaxations of candidate slabs, 3 runs (at most 128 atoms): from 78 s (1 face) to 9.8 min (12 faces) on 16 vCPUs, summing to 13 min.", "r²SCAN single point, 8 runs (cell with vacuum): from 19 s (60 atoms, 4 k-points) to 78 s (100 atoms, 8 k-points) on 16 vCPUs (AMD EPYC), summing to 5.6 min.", "r²SCAN single point, 4 runs: from 11 s (10 atoms, 96 k-points) to 24 s (30 atoms, 4 k-points, cell with vacuum) on 4 vCPUs (AMD EPYC), summing to 72 s.", "r²SCAN relaxation in a fixed cell, 6 runs (cell with vacuum): from 32 s (30 atoms, 9 k-points, 8 steps) to 89 s (100 atoms, 6 k-points, 6 steps) on 16 vCPUs (AMD EPYC), summing to 5.5 min.", "r²SCAN single point with band energies, 3 runs (cell with vacuum): from 90 s (50 atoms, 16 k-points, bands at 20 k-points) to 2.1 min (100 atoms, 8 k-points, bands at 17 k-points) on 16 vCPUs (AMD EPYC), summing to 5.6 min.", "r²SCAN single point with band energies, 2 runs (10 atoms, bands at 1 k-point): 4 s (3×3×3 k-mesh) and 5 s (50 k-points) on 4 vCPUs (AMD EPYC).", "HSE06 single point with band energies (10 atoms, 3×3×3 k-mesh, bands at 2 k-points): 17 s on 16 vCPUs (AMD EPYC).", "HSE06 single point, 2 runs (4 k-points, cell with vacuum): 5.9 min (30 atoms) and 26 min (60 atoms) on 16 vCPUs (AMD EPYC).", "Together these used 17 vCPU-hours.", "These runs were for 3 cuts of its faces together."]}}